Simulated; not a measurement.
{"series": "A radical breaks one of a surface atom's bonds (the etchant: H; the surface: Si(100)-(2×1), with one X on each dimer atom; the site: 1; the bond: to *Si (a back bond); the atom's end groups: X₂; the atom's bonds to the solid: 2; the atom that the radical attacks: the reacting one; the earlier steps: 1 × X₂)", "what_changes": "the halogen X", "about": "These values are gathered from the members' own records, and the series may have further members that aren't given here. A pair of members is compared in the methods that have both. The methods disagree on it if two put it in opposite orders, each by more than any stated margin, and it's otherwise too close to tell if one is within that margin. Signs are counted likewise. A percentage is null where the mean size is within the margin. Agreement between methods doesn't show that they're right.", "quantities": [{"quantity": "the reaction energy, in eV", "methods_and_checks": [{"for": ["F"], "about": "Plane-wave PAW DFT on slabs in the DFT code, with no zero-point terms. A learned potential proposed the structures, r²SCAN+rVV10 converged them, and any other method is a single point on those. For five abstractions of H from silanes and germane by H or Br atoms in the gas, whose measured activation energies are 0.03 to 0.22 eV, r²SCAN+rVV10 and HSE06-D3(BJ) gave no barrier, and CCSD(T) on r²SCAN+rVV10's paths was 67% too low, so all missed our mark. The highest step of one atom's removal didn't predict the measured activation energies of eight whole etches of Si and SiO₂, and missed our mark. Three of those, all by halogens or their atoms, had a stage for which no path to a stable product was found, and the other five were off by 0.8 eV on average (about 80%). RPBE has no dispersion term, so can put a state that dispersion binds, as it does a large adsorbed molecule, far too high. The methods' agreement is therefore also counted without it. A value “on a cluster” is a hybrid's on the slab, corrected to the named method on a cluster that is cut from it, and so isn't independent of that hybrid's."}, {"for": ["Cl", "Br"], "about": "Plane-wave PAW DFT on slabs in the DFT code, with no zero-point terms. A learned potential proposed the structures, r²SCAN+rVV10 converged them, and any other method is a single point on those. For five abstractions of H from silanes and germane by H or Br atoms in the gas, whose measured activation energies are 0.03 to 0.22 eV, r²SCAN+rVV10 and HSE06-D3(BJ) gave no barrier, and CCSD(T) on r²SCAN+rVV10's paths was 67% too low, so all missed our mark. The highest step of one atom's removal didn't predict the measured activation energies of eight whole etches of Si and SiO₂, and missed our mark. Three of those, all by halogens or their atoms, had a stage for which no path to a stable product was found, and the other five were off by 0.8 eV on average (about 80%). RPBE has no dispersion term, so can put a state that dispersion binds, as it does a large adsorbed molecule, far too high. The methods' agreement is therefore also counted without it."}], "members": [{"member": "F", "note": "Its own record lists a doubt. It's to the lowest product found, which is at another bond or site than the path. The path's own is -1.29 eV in r²SCAN+rVV10.", "r²SCAN+rVV10": -1.37, "CCSD(T) on a cluster": -1.32, "HSE06-D3(BJ)": -1.26, "rev-vdW-DF2": -1.46, "RPBE": -1.26, "ωB97M-V on a cluster": -1.35}, {"member": "Cl", "note": "Its own record lists a doubt. Its layer is crowded, and the value includes that strain or its relief.", "r²SCAN+rVV10": -2.39, "HSE06-D3(BJ)": -2.27, "rev-vdW-DF2": -2.33, "RPBE": -2.21}, {"member": "Br", "note": "Its own record lists a doubt. One of its site's halogens bridges two atoms. Its layer is crowded, and the value includes that strain or its relief. It's to the lowest product found. The lowest product also has Si41–Br73 formed, and Si52–Br81 parted, which its energy includes.", "r²SCAN+rVV10": -2.34, "HSE06-D3(BJ)": -2.18, "rev-vdW-DF2": -2.29, "RPBE": -2.11}], "agreement": {"margin": 0.03, "all methods but CCSD(T) on a cluster and RPBE and ωB97M-V on a cluster": {"on_each_member's_sign": {"agree": 3, "disagree": 0}, "on_each_pair's_order": {"agree": 3, "disagree": 0}}, "all methods": {"on_each_member's_sign": {"agree": 3, "disagree": 0}, "on_each_pair's_order": {"agree": 3, "disagree": 0}}, "HSE06-D3(BJ) against r²SCAN+rVV10": {"on_each_member's_sign": {"agree": 3, "disagree": 0}, "on_each_pair's_order": {"agree": 3, "disagree": 0}, "mean_difference": 0.13, "mean_absolute_difference_as_percent_of_the_mean_size": 6.4, "mean_absolute_difference_in_changes_between_members_as_percent_of_their_mean_size": 4.9}, "rev-vdW-DF2 against r²SCAN+rVV10": {"on_each_member's_sign": {"agree": 3, "disagree": 0}, "on_each_pair's_order": {"agree": 3, "disagree": 0}, "mean_difference": 0.00667, "mean_absolute_difference_as_percent_of_the_mean_size": 3.3, "mean_absolute_difference_in_changes_between_members_as_percent_of_their_mean_size": 14.7}, "RPBE against r²SCAN+rVV10": {"on_each_member's_sign": {"agree": 3, "disagree": 0}, "on_each_pair's_order": {"agree": 3, "disagree": 0}, "mean_difference": 0.173, "mean_absolute_difference_as_percent_of_the_mean_size": 8.5, "mean_absolute_difference_in_changes_between_members_as_percent_of_their_mean_size": 11.8}}}]}